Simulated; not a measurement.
{"material": "amorphous Ge₁₆Se₆₂Te₂₂", "nominal_atomic_percent": {"Ge": 16.0, "Se": 62.0, "Te": 22.0}, "how_its_cells_were_made": "A learned potential (a NEP) cooled 6 melts of about 100 atoms (starting temperature 1200 K) at 0.7 K/ps, under 0.3 GPa, and another, PET-MAD, annealed them. VASP, in r²SCAN+rVV10 without spin, then relaxed each glass's atoms and volume at 0 K. The melts were cooled under a load, which was chosen to bring six trial glasses near their measured densities. So fast a quench leaves more disorder than a real glass has, and the composition may really crystallise or unmix.", "cell": "Number 3 of 6. One cell's values scatter about the glass's.", "atoms_in_the_cell": {"Ge": 16, "Se": 62, "Te": 22}, "structure": {"method": "A learned potential's quench, last relaxed in r²SCAN+rVV10 by our DFT code.", "cubic_cell_side_angstrom": 14.693, "positions_angstrom": {"Ge": [[2.28, 3.86, 1.62], [13.88, 8.7, 0.78], [1.63, 10.77, 2.61], [5.61, 13.14, 9.52], [4.61, 4.09, 7.78], [3.34, 8.97, 5.29], [2.02, 3.28, 5.41], [13.02, 14.32, 2.25], [2.17, 7.26, 2.37], [13.22, 9.75, 11.94], [3.22, 7.3, 9.04], [4.31, 0.75, 7.06], [5.41, 12.35, 12.86], [10.44, 3.62, 10.98], [0.25, 6.4, 10.88], [7.87, 5.3, 12.51]], "Se": [[9.91, 11.97, 6.46], [3.0, 9.26, 1.37], [2.72, 11.2, 4.69], [6.74, 5.29, 14.61], [0.43, 13.94, 3.35], [6.87, 14.2, 12.49], [5.01, 5.76, 9.41], [8.36, 8.38, 13.34], [7.07, 3.4, 11.34], [3.16, 1.68, 1.36], [11.76, 7.9, 0.16], [13.79, 11.54, 10.44], [3.4, 13.17, 13.76], [6.53, 3.36, 6.51], [0.61, 10.45, 8.94], [1.73, 12.94, 1.66], [9.4, 0.33, 10.18], [1.9, 14.44, 10.57], [3.53, 2.22, 8.77], [2.13, 6.74, 12.31], [6.67, 11.01, 14.39], [0.76, 3.73, 3.44], [9.37, 7.52, 8.47], [12.28, 4.15, 9.56], [4.12, 13.16, 7.65], [5.44, 0.42, 10.85], [11.56, 12.87, 7.85], [10.22, 5.01, 12.89], [12.05, 4.96, 5.03], [5.98, 2.94, 2.63], [3.02, 8.53, 11.06], [10.66, 1.41, 11.9], [5.07, 11.22, 10.8], [3.58, 9.23, 7.65], [10.57, 8.23, 6.44], [9.4, 2.33, 4.37], [1.15, 6.21, 8.65], [8.55, 3.8, 9.55], [12.71, 13.17, 0.22], [6.26, 7.06, 6.11], [1.25, 4.4, 14.18], [14.03, 10.09, 2.73], [12.8, 2.12, 14.33], [0.13, 6.59, 1.39], [12.73, 1.99, 1.98], [4.22, 2.12, 14.01], [8.88, 11.23, 10.19], [5.5, 8.4, 4.36], [1.53, 7.57, 4.64], [3.86, 5.61, 2.09], [12.94, 7.71, 10.78], [8.64, 0.14, 1.64], [6.65, 1.07, 6.94], [3.15, 1.19, 5.04], [7.6, 7.33, 11.33], [0.25, 9.73, 13.61], [0.21, 3.22, 6.96], [7.85, 12.68, 8.69], [3.39, 5.12, 6.03], [11.38, 14.05, 3.93], [0.22, 14.13, 7.27], [11.03, 10.31, 12.7]], "Te": [[11.49, 6.14, 2.79], [13.05, 7.78, 6.48], [11.2, 11.48, 4.32], [6.12, 0.15, 2.16], [5.75, 11.85, 1.94], [10.94, 0.62, 8.09], [6.3, 7.87, 0.04], [8.4, 11.46, 3.16], [13.69, 1.23, 5.95], [9.81, 4.23, 5.99], [10.54, 12.65, 11.64], [14.37, 0.19, 13.75], [14.29, 0.27, 9.65], [1.52, 12.39, 12.17], [9.75, 8.34, 3.52], [10.07, 9.83, 1.19], [7.34, 8.76, 7.76], [9.0, 2.22, 0.25], [13.99, 10.36, 6.78], [2.05, 2.43, 12.67], [8.29, 3.83, 2.52], [13.93, 4.07, 11.54]]}}, "density": {"method": "The volume that VASP's r²SCAN+rVV10 gave after the learned potential's quench.", "known_error": "It was about 4% under the measured density in 32 chalcogenide glasses and films.", "g_per_cm3": 4.64}, "thermal_conductivity": {"method": "Calculated by the harmonic theory of Allen and Feldman, in r²SCAN+rVV10 without spin, by our plane-wave PAW DFT code. That relaxed the cell's atoms again at its volume, to 0.003 eV/Å, and found its force constants by perturbation theory, at 300 eV and Γ. They were interpolated to 4×4×4 wavevectors, with the long-ranged forces of the Born charges. A mode's diffusivity sums its couplings to the others by the heat flux, and we gave that sum's delta function a Gaussian's standard deviation of 0.34 meV, which is four spacings of the lower half of the modes. The modes have Bose–Einstein statistics, and the structure is frozen at every temperature. Anharmonicity, the long free paths of sound waves, any electrons' heat and a film's interfaces are left out.", "known_error": "It usually reads low, and it failed its check on changes. For about 35 chalcogenide glasses and films at room temperature, it gave a median of about 0.75 of the measured value, and 0.6 to 1.15 for eight in ten. Most bulk selenides read about 0.7, as did Ge₂Sb₂Te₅, the best-measured film, while one laboratory's films and two Te-rich glasses mostly read high. It followed the changes among bulk Ge–Ga–Se glasses, but among like tellurides it did worse than assuming none. Other temperatures are unchecked, and many such glasses soften or crystallise below 600 K.", "at_300_k_w_per_m_k": 0.134, "along_x_y_and_z_at_300_k_w_per_m_k": [0.123, 0.141, 0.138], "by_temperature_w_per_m_k": {"100 K": 0.122, "150 K": 0.128, "200 K": 0.131, "250 K": 0.133, "300 K": 0.134, "400 K": 0.135, "500 K": 0.135, "600 K": 0.135}}, "dielectric_response": {"method": "Perturbation theory in r²SCAN+rVV10 by our DFT code, on one shifted k-point, with the ions' part from the harmonic modes at Γ. One soft mode can dominate that part in a cell.", "known_error": "These weren't checked against measurements, and defect levels in a quenched cell's gap can inflate them. In 99 chalcogenide cells the electronic constant was a median 6% above that of a method in VASP, and the static one 9%.", "electronic_dielectric_constant": 8.65, "static_dielectric_constant": 13.2, "mean_born_charges_e": {"Ge": 2.54, "Se": -0.91, "Te": 0.73}}, "run_times": ["r²SCAN+rVV10 relaxation, perturbation theory with a field and Allen–Feldman sums in our DFT code (100 atoms): 1,162 s on 16 vCPUs (AMD EPYC)."]}